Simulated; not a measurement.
{"formula": "Rb3MgI5", "space_group": "I4/mcm", "property": "electric field gradients and quadrupole couplings", "method": {"name": "r²SCAN+rVV10", "program": "dft", "known_error": "In our tests on 74 crystals, 83 quadrupole couplings of various elements lay typically 10% from the measured ones, and within 25% four times in five, though small ones can be far off."}, "notes": ["The gradients are for atoms at rest. Vzz is the tensor's principal value of largest size. A coupling is the size of eQVzz/h, for the isotope's tabulated quadrupole moment Q (Stone, IAEA, INDC(NDS)-0833, 2021). A site's number counts its element's sites in the structure's order.", "Spin–orbit coupling is left out, which can move the gradients at and beside I. In our tests it moved some heavy elements' by next to nothing, and Bi's in Bi₂Se₃ by over half.", "The remaining notes are on the crystal's structure and ground state.", "The gap of a halide in r²SCAN+rVV10 is typically 25 to 35% too narrow, by our tests.", "With spin–orbit coupling a gap in r²SCAN+rVV10 is usually too narrow, so it needn't be nearer the real one than the gap without."], "values": {"sites": {"Rb1": {"Vzz_1e21_V_per_m2": -0.88, "asymmetry": 0.0, "isotope": "87Rb", "quadrupole_coupling_size_MHz": 2.85, "highest_NQR_line_MHz": 1.43}, "Rb2": {"Vzz_1e21_V_per_m2": -3.17, "asymmetry": 0.29, "isotope": "87Rb", "quadrupole_coupling_size_MHz": 10.2, "highest_NQR_line_MHz": 5.2}, "Mg": {"Vzz_1e21_V_per_m2": -0.37, "asymmetry": 0.0, "isotope": "25Mg", "quadrupole_coupling_size_MHz": 1.76, "highest_NQR_line_MHz": 0.527}, "I1": {"Vzz_1e21_V_per_m2": 0.7, "asymmetry": 0.0, "Vzz_axis": "along c", "isotope": "127I", "quadrupole_coupling_size_MHz": 11.7, "highest_NQR_line_MHz": 3.52}, "I2": {"Vzz_1e21_V_per_m2": 17.5, "asymmetry": 0.02, "Vzz_axis": "towards a neighbouring Mg", "isotope": "127I", "quadrupole_coupling_size_MHz": 292, "highest_NQR_line_MHz": 87.5}}}, "structure": {"cell": {"a": 9.646, "c": 16.454}, "sites": [["Rb", "4a", 0, 0, 0.25], ["Rb", "8h", 0.1511, 0.6511, 0], ["Mg", "4b", 0, 0.5, 0.25], ["I", "4c", 0, 0, 0], ["I", "16l", 0.1558, 0.6558, 0.3517]], "relaxed_in": "r²SCAN+rVV10", "starting_structure": "a calculated one from the Alexandria database"}, "ground_state": {"method": "r²SCAN+rVV10", "program": "dft", "energy_above_hull_meV_per_atom": 5, "magnetic_order": "none"}, "notes_on_the_results": {"notes": ["By Löwdin's projections, I1's p orbital along the axis of Vzz holds 1.93 electrons, and the two across it 1.92 each on average; I2's p orbital along the axis of Vzz holds 1.83 electrons, and the two across it 1.93 each on average. These counts move charge from anions to cations, so they compare only between sites with like neighbours, and to about 0.03 electron. In our tests an imbalance of under 0.2 electron followed the gradient poorly."]}, "run_times": {"this_property": ["r²SCAN+rVV10 single point with electric field gradients (18 atoms, 75 k-points): 10 s on 16 vCPUs (AMD EPYC).", "r²SCAN+rVV10 single point (18 atoms, 75 k-points): 10 s on 16 vCPUs (AMD EPYC).", "Together these used 5.3 vCPU-minutes."]}}